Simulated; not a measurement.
{"material": "amorphous Zr₅₈Ti₃₀Si₁₂ oxide", "nominal_atomic_percent": {"O": 66.67, "Si": 4.0, "Ti": 10.0, "Zr": 19.33}, "how_its_cells_were_made": "The learned potential PET-MAD-S 1.6 cooled 6 melts of about 100 atoms (starting temperature 3400 to 4000 K) at 76 to 89 K/ps, with its pressure corrected to DFT's, to 45% of their starting temperature, and then to 300 K in a few ps. VASP, in r²SCAN+rVV10 without spin, then relaxed each glass's atoms and volume at 0 K. Springs kept the hot anions from pairing. So fast a quench leaves more disorder than a real glass has, and the composition may really crystallise or unmix.", "cell": "Number 2 of 6. One cell's values scatter about the glass's.", "atoms_in_the_cell": {"O": 66, "Si": 4, "Ti": 10, "Zr": 19}, "structure": {"method": "A learned potential's quench, last relaxed in r²SCAN+rVV10 by our DFT code.", "cubic_cell_side_angstrom": 10.725, "positions_angstrom": {"O": [[5.88, 3.52, 5.14], [9.88, 3.45, 9.79], [5.91, 10.17, 6.3], [0.18, 7.79, 2.15], [8.39, 3.2, 2.01], [2.05, 3.01, 3.91], [4.78, 6.55, 3.71], [4.69, 8.46, 0.6], [5.99, 9.14, 9.15], [8.27, 5.15, 5.23], [1.06, 10.39, 1.41], [3.42, 1.07, 2.63], [7.08, 1.73, 10.52], [9.56, 1.32, 0.29], [4.09, 5.85, 6.39], [0.6, 5.37, 10.03], [6.62, 10.37, 2.31], [3.99, 6.97, 9.27], [8.91, 10.67, 8.84], [6.42, 6.49, 8.75], [4.55, 0.65, 0.4], [4.91, 9.86, 4.06], [9.61, 3.1, 4.69], [5.43, 5.93, 0.79], [0.06, 9.27, 7.23], [7.45, 7.8, 0.42], [1.0, 5.76, 5.68], [7.56, 4.5, 10.15], [3.13, 8.62, 2.5], [2.28, 6.73, 0.59], [0.63, 3.63, 7.46], [1.44, 0.4, 4.17], [0.53, 1.28, 9.12], [8.28, 9.57, 5.84], [1.38, 3.88, 1.43], [4.99, 3.31, 0.01], [6.78, 1.27, 8.05], [2.1, 9.89, 9.63], [6.57, 4.95, 6.98], [2.04, 0.26, 6.79], [8.44, 3.14, 7.37], [3.9, 3.94, 2.3], [2.88, 4.73, 8.95], [9.09, 9.83, 1.21], [2.32, 8.78, 5.09], [8.31, 8.09, 8.13], [4.15, 0.22, 8.25], [5.18, 3.21, 7.96], [6.65, 7.28, 5.9], [10.5, 9.13, 4.53], [3.72, 1.32, 5.22], [1.4, 7.09, 8.0], [10.06, 0.93, 5.97], [9.45, 5.78, 8.07], [10.41, 8.37, 9.85], [3.61, 8.55, 7.27], [8.18, 8.29, 3.7], [9.36, 6.1, 0.74], [8.76, 0.73, 3.57], [10.11, 5.36, 3.12], [7.05, 5.19, 2.94], [2.92, 2.17, 9.35], [6.05, 2.3, 2.19], [7.46, 1.48, 5.45], [9.42, 7.2, 6.05], [2.2, 5.7, 2.99]], "Si": [[2.66, 1.5, 4.05], [9.02, 1.61, 4.93], [9.12, 8.41, 5.05], [2.35, 4.08, 2.73]], "Ti": [[10.22, 7.85, 8.17], [6.69, 2.95, 6.7], [2.19, 0.66, 8.59], [4.45, 2.3, 1.49], [9.22, 5.13, 9.85], [6.0, 7.34, 10.35], [7.67, 6.56, 7.11], [8.72, 4.4, 3.48], [0.57, 10.36, 5.87], [2.19, 6.31, 9.5]], "Zr": [[2.44, 7.05, 6.15], [8.62, 1.89, 9.13], [4.63, 10.03, 2.0], [1.31, 9.28, 2.99], [3.92, 10.14, 5.94], [5.2, 1.72, 9.35], [4.84, 5.25, 8.12], [3.97, 9.08, 9.17], [0.58, 5.82, 1.44], [10.17, 4.71, 6.26], [10.65, 10.36, 10.52], [1.2, 3.39, 9.28], [8.88, 7.99, 1.77], [7.35, 9.88, 7.8], [8.08, 1.1, 1.58], [6.64, 4.14, 1.17], [6.89, 10.33, 4.45], [3.9, 6.72, 2.0], [6.07, 5.49, 4.86]]}}, "density": {"method": "The volume that VASP's r²SCAN+rVV10 gave after the learned potential's quench.", "known_error": "It was 4% from the measured density (root mean square) in 45 oxide glasses and dense films.", "g_per_cm3": 4.55}, "thermal_conductivity": {"method": "Calculated by the harmonic theory of Allen and Feldman, in r²SCAN+rVV10 without spin, by our plane-wave PAW DFT code. That relaxed the cell's atoms again at its volume, to 0.003 eV/Å, and found its force constants by perturbation theory, at 500 eV and Γ. They were interpolated to 4×4×4 wavevectors, with the long-ranged forces of the Born charges. A mode's diffusivity sums its couplings to the others by the heat flux, and we gave that sum's delta function a Gaussian's standard deviation of 1.2 meV, which is four spacings of the lower half of the modes. The modes have Bose–Einstein statistics, and the structure is frozen at every temperature. Anharmonicity, the long free paths of sound waves, any electrons' heat and a film's interfaces are left out.", "known_error": "It usually reads low, and it failed its check on films. For about 55 bulk oxide glasses at room temperature, it gave a median 0.8 of the measured value, and 0.65 to 1.1 for eight in ten. About a quarter of those were measured as diffusivities, which we multiplied by our own heat capacities. For 19 oxide and nitride films the median was 0.8 too, but that range was 0.5 to 1.6, and it predicted the changes between one laboratory's films no better than assuming none. In–Zn and In–Ga–Zn oxides read 0.45 to 0.75, and no oxide of Hf or Zr could be checked. Other temperatures are nearly unchecked, and the cold values can be much lower still, as Si₃N₄'s was at 100 K.", "cautions": ["Some of these results are doubtful; see the notes after them."], "at_300_k_w_per_m_k": 0.92, "along_x_y_and_z_at_300_k_w_per_m_k": [0.934, 0.916, 0.911], "by_temperature_w_per_m_k": {"100 K": 0.434, "150 K": 0.618, "200 K": 0.753, "250 K": 0.85, "300 K": 0.92, "400 K": 1.01, "500 K": 1.06, "600 K": 1.09}, "notes_on_the_results": {"cautions": ["In this cell, some interpolated modes away from Γ are imaginary, and are left out."]}}, "dielectric_response": {"method": "Perturbation theory in r²SCAN+rVV10 by our DFT code, on a shifted 2×2×2 mesh, with the ions' part from the harmonic modes at Γ. One soft mode can dominate that part in a cell.", "known_error": "These weren't themselves checked against measurements. In 356 oxide cells both constants were a median 2% above those of a method in VASP, whose static constant erred by about 25% against measured oxides. That one was 1.6 to 1.8 times too high for five of nine films with much La or Zr, and only 0.4 to 0.6 of the four highest measured constants, those of Nb₂O₅, SrTa₂O₆, LaLuO₃ and a bismuth borate.", "electronic_dielectric_constant": 4.42, "static_dielectric_constant": 17.8, "mean_born_charges_e": {"O": -2.4, "Si": 3.59, "Ti": 4.6, "Zr": 5.17}}, "run_times": ["r²SCAN+rVV10 relaxation, perturbation theory with a field and Allen–Feldman sums in our DFT code (99 atoms): 540 s on 16 vCPUs (AMD EPYC)."]}